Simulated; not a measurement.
{"material": "amorphous SiO₂/largely crystalline HfO₂ with an oxide layer of 50% Pr and 50% Ti, at 3.6×10¹⁴ cations/cm²", "family": "thinner and thicker dipole layers between amorphous silica and largely crystalline hafnia", "design": {"dopant": "Pr", "codopant": "Ti", "share": 50, "cations": 4}, "added_cations_1e14_per_cm2": {"Pr": 1.81, "Ti": 1.81}, "method": "Learned potentials made this structure. NEP89 quenched the two films, and PET-MAD relaxed them, and then, with every mass set to 25 u, melted the middle of the stack at 5000 K, held it at 3200 K for 4.5 ps, cooled it to 1400 K in 9 ps and then to 100 K, and relaxed it. r²SCAN in our DFT code at 500 eV (PAW, Γ point, dipole correction) then relaxed it for up to 12 steps, towards 0.12 eV/Å. Atoms tagged 0 stayed where the potentials put them, and those tagged 2 moved as one body. The undoped stacks' and crystalline oxides' values were calculated beforehand in our DFT code, with the same PAW files. A threshold shift is the vacuum step of a blank, which is the same stack with a layer of HfO₂, less this stack's. The learned potential is poor for open 4f shells, so it melted La in place of Pr, and only the DFT relaxation tells the two apart. There Pr is trivalent, with its 4f electrons held in the core, so their levels are left out of the gap. The blank's layer has as many cations as this one. What HSE06 adds to the blank is taken from a blank with eight. No cell was tested for whether bonds still join the silica to the hafnia.", "check_against_measurements": "At this dose the method failed its check. With La, Al and Y, mean shifts from the blank were 0.165 V off, where predicting no shift gives 0.166, though the three came out in the measured order. From the stack with no layer, which wasn't the check's zero, they were 0.05 V off. The measured values were interpolated or scaled from other doses, and the other elements and quantities are unchecked at this one. No measured shift was compared for Pr. Measured with Ti alone, in other stacks: about +0.25 V for 1 nm of its oxide (Maeng et al., Applied Physics Letters 96, 082905, 2010).", "limits": "There is no silicon channel, gate metal or fixed charge, and the layer was put at the interface by hand. The potentials have no explicit long-range electrostatics. PET-MAD's energies favour large dipoles more than r²SCAN's do, so it probably exaggerates differences between layers. The slab's free faces can set its gap. The melt's height is fixed by an assumed volume for each oxide, which the added thickness mostly repeats.", "note": "This is one small glass. Its step scatters from glass to glass by 0.6 to 1.2 V, depending on the layer, so only the mean of many is a prediction. A state's shares are as our DFT code divides it among the atoms, and another division would give other shares.", "caution": "Some of these results are doubtful; see the notes after them.", "zero_of_the_shifts": "The blank only adds HfO₂ to HfO₂, which should shift nothing, yet its vacuum step lies 0.21 ± 0.05 V from that of the stack with no layer, for an unknown cause. So the zero of these shifts is unsure by about that much, and those from the blank were mostly more negative than the measured ones.", "threshold_shift_of_all_cells_V": {"mean": -0.266, "standard_error": 0.067, "cells": 128, "mean_from_the_stack_with_no_layer": -0.053}, "r2SCAN": {"vacuum_step_hafnia_less_silica_eV": -0.773, "slab_gap_eV": 3.595, "highest_filled_state_shares": {"O": 0.93, "Si": 0.0, "Hf": 0.03, "Pr": 0.0, "Ti": 0.03}, "lowest_empty_state_shares": {"O": 0.2, "Si": 0.01, "Hf": 0.02, "Pr": 0.0, "Ti": 0.76}, "threshold_shift_V": -0.618, "largest_force_left_eV_per_angstrom": 0.742, "dopants": {"Pr": {"effective_coordination_number": 5.14, "oxygen_bond_angstrom": 2.399, "share_of_its_oxygens_on_Si": 0.25, "share_of_its_oxygens_on_Hf": 0.67}, "Ti": {"effective_coordination_number": 5.07, "oxygen_bond_angstrom": 1.952, "share_of_its_oxygens_on_Si": 0.36, "share_of_its_oxygens_on_Hf": 0.64}}, "Si_O_Si_bridges": 44, "oxygens_on_one_Si": 8, "O_O_bonds": 0}, "structure_from_the_learned_potentials": {"cell_angstrom": [10.5, 10.5, 28.0], "elements": "O O O O O O O O O O Si O O Si O Si O Si Si Si O O Si O Si Si O O O O O O O O O Si Si Si Si O O O O Si Si Si Si O O O O O O Si O Si Si Si O Si Si O O O Si O O O O O O O O O Hf O O Hf O O O O Hf Hf O Hf Hf O O O O O O O Hf Hf Hf O O O Hf O O O O Hf O O O O O Hf Hf O O O O Hf O O O Hf Hf O O Hf Hf O O O Hf O Hf O O Hf Hf O Hf O Hf O O O O O Pr O O O Ti O Pr Ti O", "tags": "11111101011001100110110011000111111010000000110010101101010001010100000021221212222211112112111112211221111222121222221121212211222221111121221111111111111", "positions_angstrom": [[2.32, 4.91, 11.936], [9.735, 0.468, 14.777], [9.922, 10.09, 10.955], [1.535, 0.456, 9.76], [10.318, 7.436, 10.886], [6.906, 1.546, 14.822], [4.453, 9.65, 6.811], [4.955, 4.468, 12.301], [8.537, 1.467, 6.362], [8.062, 6.402, 10.667], [3.796, 5.539, 12.062], [7.376, 3.233, 5.049], [0.946, 4.693, 7.051], [6.304, 3.65, 11.982], [5.456, 0.155, 10.601], [6.876, 3.673, 8.973], [5.668, 2.308, 6.574], [4.604, 1.092, 11.666], [1.925, 1.964, 10.222], [7.638, 4.477, 6.09], [6.978, 4.153, 10.551], [7.039, 2.051, 9.285], [7.037, 1.801, 5.835], [3.736, 7.984, 8.87], [0.904, 4.102, 11.962], [0.057, 10.333, 9.508], [4.227, 7.091, 6.463], [0.634, 2.072, 6.643], [2.06, 8.692, 6.944], [6.478, 6.924, 12.824], [5.796, 2.128, 12.025], [4.104, 6.218, 10.635], [0.567, 3.822, 13.502], [0.984, 2.569, 11.393], [10.44, 7.857, 16.049], [10.15, 5.696, 7.075], [7.165, 7.48, 11.477], [1.544, 3.213, 7.38], [5.978, 0.838, 9.222], [6.539, 0.26, 5.458], [0.088, 8.867, 8.777], [5.784, 6.479, 8.44], [7.687, 3.846, 7.588], [4.573, 2.698, 7.7], [5.331, 7.238, 13.931], [4.906, 7.165, 9.628], [0.469, 8.68, 7.195], [9.09, 5.178, 5.95], [5.99, 7.997, 10.5], [5.279, 3.87, 8.615], [4.033, 0.325, 12.958], [10.352, 9.984, 6.419], [3.392, 1.906, 10.91], [7.448, 3.112, 14.73], [9.738, 0.863, 8.55], [9.786, 8.702, 11.787], [5.798, 6.813, 6.833], [9.601, 6.108, 10.228], [4.536, 1.378, 8.656], [9.944, 0.983, 6.949], [3.575, 8.362, 7.281], [5.926, 0.065, 16.8], [6.461, 5.6, 6.004], [2.456, 8.645, 14.604], [6.073, 9.755, 6.674], [3.548, 9.93, 16.58], [9.519, 5.755, 8.568], [6.605, 8.215, 6.522], [3.15, 3.108, 7.04], [6.627, 10.364, 8.09], [1.504, 2.949, 8.968], [10.481, 7.232, 6.678], [4.642, 1.376, 21.133], [10.483, 8.797, 13.214], [1.14, 8.098, 22.523], [1.138, 9.352, 20.94], [9.831, 0.131, 19.308], [6.389, 5.513, 21.422], [5.359, 2.356, 18.332], [1.142, 6.626, 21.135], [6.388, 4.138, 22.893], [8.136, 9.354, 20.94], [9.89, 5.515, 21.423], [4.642, 2.846, 22.524], [6.469, 3.727, 15.876], [1.155, 4.186, 18.754], [9.758, 6.626, 17.502], [9.846, 5.346, 19.287], [8.139, 6.629, 21.133], [5.85, 6.576, 15.303], [1.913, 0.704, 14.861], [1.143, 4.1, 20.943], [5.135, 7.728, 17.79], [6.44, 10.128, 19.295], [0.582, 9.425, 15.002], [1.177, 9.299, 18.858], [0.229, 2.245, 14.66], [2.892, 1.698, 22.95], [2.889, 4.139, 22.901], [7.932, 2.284, 17.72], [8.264, 3.932, 18.795], [9.885, 1.7, 22.95], [2.892, 6.95, 22.951], [6.401, 5.017, 19.129], [4.104, 1.923, 15.969], [4.414, 4.008, 18.831], [0.756, 2.401, 16.577], [6.389, 9.39, 22.898], [8.14, 1.381, 21.124], [4.64, 6.628, 21.131], [2.912, 0.118, 19.056], [9.887, 0.264, 21.424], [2.54, 1.246, 17.024], [6.388, 6.947, 22.95], [9.89, 6.949, 22.949], [4.646, 9.353, 20.938], [4.637, 4.101, 20.942], [2.889, 0.264, 21.423], [2.464, 7.982, 18.377], [0.865, 10.381, 17.162], [1.139, 1.376, 21.14], [4.736, 9.573, 18.304], [4.641, 8.098, 22.522], [7.784, 7.613, 17.635], [2.89, 9.391, 22.892], [8.14, 2.848, 22.519], [9.691, 1.328, 17.617], [8.292, 5.198, 17.206], [8.14, 4.106, 20.937], [6.394, 1.697, 22.947], [8.139, 8.098, 22.524], [9.888, 4.141, 22.894], [6.392, 0.261, 21.422], [2.814, 5.238, 19.374], [10.084, 2.844, 18.94], [6.347, 6.103, 17.17], [8.21, 9.215, 18.798], [9.013, 3.079, 15.119], [1.14, 2.849, 22.527], [2.673, 2.868, 18.336], [2.891, 5.511, 21.427], [9.885, 9.391, 22.895], [10.025, 8.071, 18.889], [4.506, 5.16, 17.234], [8.576, 10.186, 17.113], [0.987, 5.499, 17.234], [7.393, 9.892, 15.15], [8.161, 8.631, 12.028], [3.938, 6.575, 13.341], [7.336, 3.776, 13.231], [3.57, 10.037, 14.62], [5.173, 8.826, 14.315], [2.974, 6.846, 16.616], [5.811, 1.969, 16.613], [10.311, 4.876, 11.014]]}, "structure_after_r2SCAN": {"cell_angstrom": [10.5, 10.5, 28.0], "elements": "O O O O O O O O O O Si O O Si O Si O Si Si Si O O Si O Si Si O O O O O O O O O Si Si Si Si O O O O Si Si Si Si O O O O O O Si O Si Si Si O Si Si O O O Si O O O O O O O O O Hf O O Hf O O O O Hf Hf O Hf Hf O O O O O O O Hf Hf Hf O O O Hf O O O O Hf O O O O O Hf Hf O O O O Hf O O O Hf Hf O O Hf Hf O O O Hf O Hf O O Hf Hf O Hf O Hf O O O O O Pr O O O Ti O Pr Ti O", "tags": "11111101011001100110110011000111111010000000110010101101010001010100000021221212222211112112111112211221111222121222221121212211222221111121221111111111111", "positions_angstrom": [[2.236, 4.777, 11.782], [9.649, 0.54, 14.694], [9.926, 10.051, 10.978], [1.526, 0.449, 9.766], [10.234, 7.417, 10.943], [6.826, 1.561, 14.431], [4.453, 9.65, 6.811], [4.912, 4.506, 12.215], [8.537, 1.467, 6.362], [7.991, 6.451, 10.578], [3.688, 5.453, 11.802], [7.376, 3.233, 5.049], [0.946, 4.693, 7.051], [6.289, 3.715, 11.914], [5.459, 0.149, 10.59], [6.876, 3.673, 8.973], [5.668, 2.308, 6.574], [4.592, 1.155, 11.584], [1.886, 1.966, 10.219], [7.638, 4.477, 6.09], [7.005, 4.212, 10.506], [7.04, 2.054, 9.278], [7.037, 1.801, 5.835], [3.736, 7.984, 8.87], [0.782, 4.072, 11.876], [0.051, 10.327, 9.519], [4.227, 7.091, 6.463], [0.634, 2.072, 6.643], [2.06, 8.692, 6.944], [6.477, 6.835, 12.824], [5.792, 2.196, 11.888], [3.981, 5.915, 10.293], [0.386, 3.931, 13.413], [0.876, 2.503, 11.382], [10.749, 7.943, 16.309], [10.15, 5.696, 7.075], [7.058, 7.436, 11.442], [1.544, 3.213, 7.38], [5.978, 0.838, 9.222], [6.539, 0.26, 5.458], [0.088, 8.867, 8.777], [5.784, 6.479, 8.44], [7.687, 3.846, 7.588], [4.573, 2.698, 7.7], [5.072, 7.241, 13.623], [4.821, 7.065, 9.584], [0.469, 8.68, 7.195], [9.09, 5.178, 5.95], [5.78, 7.884, 10.582], [5.279, 3.87, 8.615], [4.015, 0.414, 12.858], [10.352, 9.984, 6.419], [3.365, 1.973, 10.859], [7.378, 3.1, 14.58], [9.738, 0.863, 8.55], [9.652, 8.683, 11.8], [5.798, 6.813, 6.833], [9.533, 6.118, 10.202], [4.536, 1.378, 8.656], [9.944, 0.983, 6.949], [3.575, 8.362, 7.281], [5.709, -0.178, 15.924], [6.461, 5.6, 6.004], [2.404, 8.762, 14.364], [6.073, 9.755, 6.674], [3.293, 9.727, 16.462], [9.519, 5.755, 8.568], [6.605, 8.215, 6.522], [3.15, 3.108, 7.04], [6.627, 10.364, 8.09], [1.504, 2.949, 8.968], [10.481, 7.232, 6.678], [4.164, 1.136, 20.584], [10.078, 8.723, 13.34], [0.662, 7.857, 21.974], [0.659, 9.111, 20.39], [9.331, -0.117, 18.714], [5.91, 5.272, 20.873], [4.656, 1.907, 17.727], [0.664, 6.385, 20.586], [5.91, 3.898, 22.344], [7.658, 9.113, 20.391], [9.411, 5.274, 20.874], [4.163, 2.605, 21.975], [6.224, 3.667, 15.587], [0.699, 3.877, 18.161], [9.387, 6.412, 17.159], [9.438, 5.094, 18.774], [7.661, 6.388, 20.583], [5.13, 6.485, 15.023], [1.713, 0.705, 14.599], [0.664, 3.86, 20.394], [4.778, 7.304, 17.569], [5.944, 9.863, 18.71], [0.618, 9.442, 14.934], [0.677, 8.998, 18.289], [0.248, 2.245, 14.479], [2.413, 1.458, 22.401], [2.411, 3.899, 22.352], [7.374, 1.904, 17.317], [7.818, 3.637, 18.273], [9.406, 1.459, 22.401], [2.413, 6.709, 22.401], [5.959, 4.684, 18.605], [3.848, 1.504, 15.411], [3.993, 3.707, 18.344], [0.702, 2.452, 16.374], [5.911, 9.149, 22.349], [7.662, 1.141, 20.575], [4.161, 6.388, 20.582], [2.419, -0.1, 18.71], [9.409, 0.023, 20.874], [2.419, 1.085, 16.879], [5.91, 6.706, 22.4], [9.411, 6.709, 22.4], [4.167, 9.112, 20.389], [4.158, 3.86, 20.392], [2.411, 0.023, 20.874], [2.247, 7.867, 18.291], [0.624, 10.448, 16.83], [0.66, 1.136, 20.59], [4.125, 9.038, 18.215], [4.163, 7.857, 21.973], [7.456, 7.378, 17.002], [2.412, 9.15, 22.342], [7.661, 2.607, 21.97], [9.261, 1.124, 16.939], [7.946, 4.986, 16.786], [7.661, 3.865, 20.388], [5.916, 1.456, 22.398], [7.66, 7.857, 21.975], [9.41, 3.9, 22.345], [5.914, 0.02, 20.873], [2.382, 5.049, 18.752], [9.581, 2.594, 18.348], [5.966, 5.778, 16.689], [7.738, 9.004, 18.216], [8.908, 2.944, 15.128], [0.661, 2.609, 21.978], [2.27, 2.568, 18.279], [2.412, 5.271, 20.878], [9.406, 9.15, 22.346], [9.486, 7.813, 18.574], [4.104, 4.767, 16.711], [8.297, 9.867, 16.495], [0.558, 5.277, 16.732], [7.358, 9.851, 14.38], [8.0, 8.686, 11.899], [3.76, 6.717, 12.802], [7.36, 3.86, 13.12], [3.687, 10.11, 14.519], [5.131, 8.834, 13.862], [2.62, 6.514, 16.51], [5.618, 1.602, 16.142], [10.206, 4.84, 10.925]]}, "notes_on_the_results": {"known_limit": "Where our DFT code holds a lanthanide's 4f shell in the core, it uses pslibrary's PAW files with an added f projector. That projector was set by agreement with VASP, so a repeat in VASP isn't wholly independent. "}, "run_times": ["melt and quench of 2 cells with the learned potential PET-MAD, 64 runs (155 atoms): 2,982 to 7,378 s each on 4 vCPUs (AMD EPYC, Intel Xeon).", "r²SCAN relaxation in our DFT code, 128 runs (155 atoms): 131 to 1,157 s each on 16 vCPUs (AMD EPYC, Intel Xeon).", "HSE06 single point in our DFT code, 4 runs (155 atoms): 582 to 663 s each on 16 vCPUs (AMD EPYC)."]}